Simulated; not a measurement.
{"material": "amorphous B₁O₀.₉₁N₀.₃₉ on GaN", "family": "amorphous insulators on GaN and silicon carbide", "design": {"channel": "GaN", "host": "B", "guest": null, "share": 0.5, "nitrogen": 0.3}, "what": "one cell of amorphous B₁O₀.₉₁N₀.₃₉", "formula": "B59N23O54", "method": "Quenched from the melt with the learned potential PET-MAD, which also gave the vibrations, and relaxed with its cell in r²SCAN (our DFT code). The gap with vibrations is from one snapshot, so its difference from the gap at rest is noisy. A gap is at Γ. It passes over one filled level for every 20 anions, and up to as many empty ones that are spread over fewer than ten atoms. The optical permittivity is from r²SCAN in VASP.", "check_against_measurements": {"summary": "Barriers for holes were compared with 18 photoemission values from three groups, mostly of simple oxides on GaN. A change of insulator within one group's values was 0.63 eV off, against 1.03 eV for predicting no change, but among the metal oxides alone it was hardly better than predicting no change. Barriers for electrons failed the same check (1.6 eV off, no better than no change), and oxynitrides, the interface's own dipole and the other properties are unchecked.", "properties": {"barrier for holes": {"bar": "missed, with an error in a change of 0.63 eV, where 0.5 was allowed and predicting no change gives 1.03", "least_change_taken_as_resolved": "0.65 eV"}}, "failed": {"barrier for electrons": "an error in a change of 1.63 eV, against a bar of 0.50 and 1.60 for predicting no change"}}, "known_limit": "Against 12 measured cases on GaN and SiC, ten of this method's conduction edges were within about 0.8 eV, as often high as low. MgO's was about 3 eV too low, and that of an oxide of Al and Ti 1.5 eV too high. So a change in the barrier for electrons between insulators was no better than predicting none.", "caveats": ["By our own rule, a cell is partly crystallised if its cations' strongest Bragg peak is over half a perfect crystal's. Glassy ones have 0.15 to 0.4 of it, and some lie between.", "The hybrid's gaps of these glasses can miss those of real films by about 2 eV either way. Silica's is 9.9 eV against a measured 8.9 (Afanas'ev and Stesmans, 2000), and MgO's barriers on GaN are 2.3 eV for holes and 0.1 for electrons, against a measured 1.2 and 2.8 (Supardan and colleagues, 2019)."], "quench_ps": 13.8, "partly_crystallised": false, "density_g_cm3": 1.555, "optical_permittivity_zz": 2.2, "gap_ev": {"r2scan": 4.551, "hse06": 5.46, "dielectric_dependent_pbe0": 8.134, "dielectric_dependent_pbe0_with_vibrations": 7.783}, "cations": {"B": {"anions_around": 2.881, "median_bond_angstrom": 1.376}}, "largest_force_left_ev_angstrom": 0.031, "structure_from_learned_potential": {"lattice_angstrom": [[12.482, 0.0, 0.0], [0.0, 12.482, 0.0], [0.0, 0.0, 12.482]], "sites_fractional": [["B", 0.2775, 0.4617, 0.6225], ["O", 0.6376, 0.0748, 0.6584], ["O", 0.2762, 0.826, 0.9943], ["B", 0.4015, 0.385, 0.6583], ["B", 0.0803, 0.2678, 0.4334], ["O", 0.5602, 0.5887, 0.8381], ["O", 0.5206, 0.7763, 0.8304], ["N", 0.6899, 0.8362, 0.4668], ["O", 0.6234, 0.1335, 0.8428], ["N", 0.3782, 0.0691, 0.1746], ["B", 0.8189, 0.1971, 0.8317], ["O", 0.9723, 0.7135, 0.1866], ["B", 0.6442, 0.2285, 0.2845], ["B", 0.2127, 0.019, 0.8524], ["B", 0.2778, 0.6351, 0.847], ["O", 0.6222, 0.1587, 0.204], ["B", 0.2279, 0.3048, 0.1024], ["B", 0.8353, 0.078, 0.1846], ["B", 0.756, 0.3726, 0.3419], ["O", 0.6999, 0.7166, 0.817], ["B", 0.2446, 0.231, 0.8506], ["B", 0.0395, 0.3432, 0.0477], ["O", 0.0876, 0.0732, 0.0473], ["O", 0.7741, 0.7179, 0.0344], ["B", 0.1448, 0.4556, 0.4766], ["B", 0.9124, 0.5739, 0.6843], ["N", 0.2394, 0.1917, 0.0723], ["B", 0.5697, 0.0641, 0.9089], ["B", 0.7368, 0.4566, 0.9542], ["N", 0.1562, 0.763, 0.1489], ["B", 0.8157, 0.6472, 0.9626], ["O", 0.1308, 0.3519, 0.1055], ["O", 0.0319, 0.3919, 0.9475], ["N", 0.4465, 0.0992, 0.7041], ["N", 0.1671, 0.4628, 0.5932], ["B", 0.6417, 0.0499, 0.2017], ["O", 0.433, 0.0304, 0.355], ["B", 0.0361, 0.8997, 0.8871], ["O", 0.5062, 0.7863, 0.2137], ["N", 0.7424, 0.5635, 0.9182], ["N", 0.4874, 0.3562, 0.0506], ["B", 0.5666, 0.374, 0.9901], ["O", 0.2912, 0.606, 0.2677], ["O", 0.1041, 0.6288, 0.2848], ["N", 0.8297, 0.5975, 0.2799], ["N", 0.9465, 0.2887, 0.0809], ["O", 0.0006, 0.2133, 0.3817], ["O", 0.2374, 0.5347, 0.8681], ["B", 0.6658, 0.6164, 0.8521], ["B", 0.9844, 0.0368, 0.0245], ["B", 0.264, 0.1904, 0.4485], ["N", 0.7207, 0.4708, 0.393], ["N", 0.5156, 0.0894, 0.5141], ["B", 0.6885, 0.9351, 0.4514], ["B", 0.6785, 0.1137, 0.7503], ["B", 0.0746, 0.4687, 0.6648], ["O", 0.6653, 0.888, 0.8858], ["B", 0.451, 0.0251, 0.2472], ["B", 0.7369, 0.5799, 0.6014], ["B", 0.7055, 0.7256, 0.4717], ["O", 0.6513, 0.5171, 0.5718], ["O", 0.3178, 0.1033, 0.491], ["N", 0.9038, 0.0844, 0.0898], ["B", 0.6285, 0.7959, 0.8413], ["O", 0.6204, 0.6574, 0.1297], ["N", 0.2071, 0.3402, 0.866], ["O", 0.4685, 0.028, 0.8887], ["B", 0.4395, 0.4747, 0.4727], ["B", 0.0824, 0.7027, 0.2068], ["O", 0.62, 0.0265, 0.9993], ["O", 0.9852, 0.5169, 0.6244], ["O", 0.4567, 0.2912, 0.6681], ["B", 0.6347, 0.4715, 0.4729], ["B", 0.1975, 0.5855, 0.3208], ["O", 0.9966, 0.8108, 0.8382], ["B", 0.9, 0.6544, 0.2345], ["B", 0.2655, 0.4347, 0.8245], ["N", 0.3186, 0.2609, 0.3781], ["N", 0.6339, 0.8453, 0.0783], ["O", 0.7502, 0.6811, 0.5633], ["O", 0.7868, 0.1407, 0.7489], ["O", 0.307, 0.9995, 0.7996], ["O", 0.8139, 0.4136, 0.0169], ["B", 0.2152, 0.8224, 0.8966], ["B", 0.3891, 0.2944, 0.3139], ["O", 0.3119, 0.3641, 0.1352], ["B", 0.9051, 0.2382, 0.3338], ["O", 0.8068, 0.5442, 0.6775], ["B", 0.4144, 0.2067, 0.724], ["B", 0.6432, 0.9194, 0.9906], ["N", 0.1875, 0.1311, 0.8865], ["B", 0.4076, 0.0414, 0.7982], ["B", 0.5634, 0.87, 0.1695], ["B", 0.4209, 0.3496, 0.1384], ["O", 0.0799, 0.3773, 0.4363], ["B", 0.3926, 0.5872, 0.3047], ["O", 0.8506, 0.3258, 0.3711], ["O", 0.1602, 0.2064, 0.4783], ["B", 0.5329, 0.6811, 0.1939], ["B", 0.4864, 0.6706, 0.8271], ["O", 0.9491, 0.6588, 0.7417], ["B", 0.0978, 0.3855, 0.8618], ["B", 0.9526, 0.7113, 0.8367], ["B", 0.607, 0.1104, 0.4441], ["O", 0.692, 0.3237, 0.2663], ["O", 0.3817, 0.6486, 0.8203], ["N", 0.3757, 0.4432, 0.5609], ["O", 0.9672, 0.9627, 0.9455], ["O", 0.4589, 0.3284, 0.2429], ["B", 0.4167, 0.075, 0.4532], ["O", 0.2107, 0.725, 0.8481], ["O", 0.3443, 0.2206, 0.8075], ["O", 0.1951, 0.5247, 0.4109], ["B", 0.5312, 0.0847, 0.6263], ["O", 0.9177, 0.6634, 0.9297], ["O", 0.7471, 0.0158, 0.1986], ["O", 0.5371, 0.4265, 0.4538], ["O", 0.6466, 0.3939, 0.9275], ["N", 0.3245, 0.4356, 0.7278], ["B", 0.7463, 0.5749, 0.3517], ["O", 0.6131, 0.203, 0.3886], ["O", 0.6904, 0.0384, 0.4318], ["N", 0.8743, 0.1733, 0.2417], ["B", 0.2191, 0.7965, 0.0778], ["O", 0.4769, 0.5988, 0.2353], ["O", 0.4064, 0.5553, 0.4071], ["B", 0.1646, 0.1314, 0.0003], ["B", 0.6765, 0.7372, 0.0798], ["B", 0.3121, 0.1282, 0.1261], ["O", 0.0639, 0.4313, 0.7682], ["N", 0.5536, 0.9763, 0.2105], ["B", 0.9219, 0.1912, 0.1372], ["B", 0.8651, 0.3178, 0.9991], ["N", 0.8459, 0.2549, 0.9091], ["N", 0.152, 0.9199, 0.8741], ["O", 0.6814, 0.66, 0.3873]]}, "structure_after_r2scan": {"lattice_angstrom": [[12.734, -0.179, 0.139], [-0.179, 12.102, -0.392], [0.139, -0.392, 12.657]], "sites_fractional": [["B", 0.2945, 0.4483, 0.6237], ["O", 0.6146, 0.0694, 0.6436], ["O", 0.2721, 0.8229, 0.985], ["B", 0.4119, 0.3731, 0.6643], ["B", 0.0725, 0.253, 0.4269], ["O", 0.5338, 0.5734, 0.8267], ["O", 0.5171, 0.7683, 0.8173], ["N", 0.7494, 0.8815, 0.4715], ["O", 0.6115, 0.1184, 0.8327], ["N", 0.3797, 0.0917, 0.1654], ["B", 0.7978, 0.2193, 0.808], ["O", 0.027, 0.6319, 0.159], ["B", 0.6224, 0.2447, 0.294], ["B", 0.2045, 0.008, 0.8553], ["B", 0.2723, 0.6303, 0.8364], ["O", 0.6177, 0.1832, 0.2005], ["B", 0.2042, 0.3091, 0.1167], ["B", 0.8208, 0.0975, 0.1682], ["B", 0.7541, 0.392, 0.3582], ["O", 0.6853, 0.6924, 0.8069], ["B", 0.2468, 0.2214, 0.8554], ["B", 0.0275, 0.3529, 0.034], ["O", 0.0625, 0.098, 0.0436], ["O", 0.7643, 0.7148, 0.0152], ["B", 0.171, 0.4364, 0.4748], ["B", 0.9464, 0.5831, 0.6799], ["N", 0.2262, 0.1963, 0.0782], ["B", 0.5545, 0.0476, 0.8934], ["B", 0.6948, 0.4434, 0.9628], ["N", 0.2034, 0.7059, 0.1359], ["B", 0.7901, 0.6282, 0.9465], ["O", 0.1126, 0.3562, 0.0976], ["O", 0.0336, 0.3962, 0.935], ["N", 0.4276, 0.0815, 0.694], ["N", 0.1881, 0.4481, 0.59], ["B", 0.6313, 0.0699, 0.1937], ["O", 0.4044, 0.0288, 0.3388], ["B", 0.029, 0.8917, 0.9034], ["O", 0.5224, 0.7959, 0.2287], ["N", 0.7049, 0.5452, 0.9149], ["N", 0.4464, 0.3811, 0.0886], ["B", 0.5244, 0.379, 0.0247], ["O", 0.338, 0.5942, 0.2896], ["O", 0.1513, 0.585, 0.2786], ["N", 0.8683, 0.5718, 0.2738], ["N", 0.928, 0.3101, 0.0632], ["O", 0.9839, 0.2141, 0.3763], ["O", 0.2428, 0.5284, 0.8693], ["B", 0.6391, 0.596, 0.8443], ["B", 0.9637, 0.0558, 0.0103], ["B", 0.2433, 0.1691, 0.4522], ["N", 0.741, 0.5029, 0.4072], ["N", 0.4938, 0.0756, 0.5022], ["B", 0.7136, 0.9739, 0.454], ["B", 0.6566, 0.1141, 0.7342], ["B", 0.0954, 0.4594, 0.6602], ["O", 0.664, 0.8728, 0.8847], ["B", 0.4408, 0.0379, 0.237], ["B", 0.7813, 0.6324, 0.5981], ["B", 0.7765, 0.7702, 0.4704], ["O", 0.6808, 0.5924, 0.575], ["O", 0.2968, 0.0811, 0.4877], ["N", 0.8773, 0.1045, 0.0667], ["B", 0.6234, 0.7809, 0.8331], ["O", 0.6398, 0.6653, 0.1466], ["N", 0.2069, 0.3311, 0.8634], ["O", 0.4579, 0.0039, 0.868], ["B", 0.4695, 0.4863, 0.5005], ["B", 0.1322, 0.6413, 0.1914], ["O", 0.5961, 0.0196, 0.9873], ["O", 0.0138, 0.5154, 0.6227], ["O", 0.4627, 0.2775, 0.6776], ["B", 0.6624, 0.5186, 0.4905], ["B", 0.2413, 0.5591, 0.3266], ["O", 0.9883, 0.7861, 0.904], ["B", 0.9471, 0.6011, 0.2185], ["B", 0.268, 0.4245, 0.8231], ["N", 0.3011, 0.2523, 0.4024], ["N", 0.6289, 0.8475, 0.0756], ["O", 0.8183, 0.7286, 0.5604], ["O", 0.7564, 0.1633, 0.7258], ["O", 0.2921, 0.9815, 0.7948], ["O", 0.7737, 0.4068, 0.0205], ["B", 0.2047, 0.814, 0.8957], ["B", 0.3646, 0.304, 0.3443], ["O", 0.2754, 0.3688, 0.1773], ["B", 0.8969, 0.2504, 0.3286], ["O", 0.8417, 0.5732, 0.66], ["B", 0.41, 0.1934, 0.7279], ["B", 0.6323, 0.9144, 0.9851], ["N", 0.1875, 0.1229, 0.8924], ["B", 0.3932, 0.0208, 0.7855], ["B", 0.5645, 0.8792, 0.1704], ["B", 0.3832, 0.3704, 0.1772], ["O", 0.0962, 0.3641, 0.4333], ["B", 0.4327, 0.5923, 0.3392], ["O", 0.8443, 0.3371, 0.3761], ["O", 0.136, 0.175, 0.4659], ["B", 0.5599, 0.6904, 0.2187], ["B", 0.4727, 0.6631, 0.8107], ["O", 0.9872, 0.6609, 0.7525], ["B", 0.1027, 0.3802, 0.8544], ["B", 0.9543, 0.6904, 0.8532], ["B", 0.5816, 0.1163, 0.4382], ["O", 0.6745, 0.3428, 0.3013], ["O", 0.3685, 0.6547, 0.7953], ["N", 0.3982, 0.4341, 0.5703], ["O", 0.9588, 0.9729, 0.9329], ["O", 0.4256, 0.358, 0.2784], ["B", 0.3952, 0.0631, 0.4433], ["O", 0.2002, 0.7141, 0.8425], ["O", 0.3482, 0.2115, 0.8173], ["O", 0.2335, 0.4997, 0.4136], ["B", 0.5101, 0.0711, 0.6131], ["O", 0.887, 0.618, 0.9023], ["O", 0.7336, 0.0343, 0.1882], ["O", 0.5719, 0.4548, 0.4933], ["O", 0.6001, 0.3808, 0.9545], ["N", 0.3283, 0.421, 0.7283], ["B", 0.7938, 0.5927, 0.356], ["O", 0.5693, 0.2059, 0.3818], ["O", 0.6805, 0.0715, 0.4319], ["N", 0.8692, 0.1934, 0.2274], ["B", 0.2393, 0.7652, 0.0643], ["O", 0.5224, 0.6116, 0.2811], ["O", 0.4365, 0.5707, 0.4427], ["B", 0.1531, 0.136, 0.0022], ["B", 0.6784, 0.7407, 0.0781], ["B", 0.3068, 0.1408, 0.1224], ["O", 0.08, 0.4213, 0.7591], ["N", 0.5453, 0.9929, 0.203], ["B", 0.9038, 0.2141, 0.1213], ["B", 0.8457, 0.3297, 0.9856], ["N", 0.8376, 0.2745, 0.8856], ["N", 0.1404, 0.91, 0.8821], ["O", 0.7648, 0.7013, 0.3821]]}, "run_times": ["r²SCAN and HSE06 on the channel's crystal in our DFT code (4 atoms): 11 s on 16 vCPUs (Intel Xeon).", "melt, quench and vibrations of the glass with PET-MAD, 6 runs (136 atoms): 3,403 to 3,578 s each on 4 vCPUs (AMD EPYC).", "r²SCAN relaxation of the glass in our DFT code, 6 runs (136 atoms): 225 to 454 s each on 16 vCPUs (AMD EPYC).", "levels of the glass in our DFT code, once with HSE06 and twice with dielectric-dependent PBE0, 6 runs (136 atoms): 219 to 426 s each on 16 vCPUs (AMD EPYC, Intel Xeon).", "melt and quench of the insulator on the channel with PET-MAD, 10 runs (321 atoms): 818 to 4,338 s each on 16 vCPUs (AMD EPYC, Intel Xeon).", "r²SCAN relaxation of the stack in our DFT code, 10 runs (411 atoms): 404 to 1,639 s each on 16 vCPUs (AMD EPYC, Intel Xeon)."]}